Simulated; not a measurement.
{"formula": "Sr4Cu2O7", "space_group": "P2_1/c", "property": "elastic stiffness", "method": {"name": "r²SCAN, from the stresses under strains of about 1% with the atoms relaxed, at 0 K", "program": "dft", "known_error": "In our tests of r²SCAN on semiconductors and insulators without moments, the bulk modulus was typically 6% from the measured one (167 crystals), and the shear modulus 4%, mostly too high (57)."}, "notes": ["The constants are the independent ones, in Voigt's notation, with x along a and y in the plane of a and b.", "The first three moduli are a polycrystal's, as Hill's means of Reuss's and Voigt's bounds, and they give the sound speeds and the Debye temperature. The hydrostatic bulk modulus is a single crystal's, in the limit of zero pressure. The minimum conductivity is Cahill's estimate of what vibrations alone would carry in the same solid fully disordered, at high temperature, and isn't the crystal's.", "An elastically stable crystal can still have unstable vibrations.", "The remaining notes are on the crystal's structure and ground state.", "In our tests on oxides and fluorides of Cu or Ag that is beyond divalent, the gap in r²SCAN was typically 45 to 65% narrower than HSE06's, which may itself be too wide."], "structure": {"cell": {"a": 6.711, "b": 5.449, "c": 10.74, "beta": 113.7}, "sites": [["Sr", "4e", 0.2876, 0.2247, 0.2051], ["Sr", "4e", 0.2876, 0.7339, 0.4397], ["Cu", "4e", 0.0006, 0.2437, 0.3831], ["O", "2a", 0, 0, 0], ["O", "4e", 0.0007, 0.5066, 0.7749], ["O", "4e", 0.3081, 0.7277, 0.1892], ["O", "4e", 0.3092, 0.2361, 0.4646]], "relaxed_in": "r²SCAN", "starting_structure": "a calculated one from the Materials Project"}, "values": {"bulk_modulus_GPa": 106, "shear_modulus_GPa": 60.6, "young_modulus_GPa": 153, "poisson_ratio": 0.26, "elastically_stable": true, "elastic_constants_GPa": {"C11": 219, "C12": 67.6, "C13": 73.1, "C22": 155, "C23": 69.0, "C33": 173, "C44": 71.9, "C55": 62.2, "C66": 61.6, "C15": 15.4, "C25": -1.6, "C35": 6.6, "C46": -6.0}, "density_g_per_cm3": 5.45, "hydrostatic_bulk_modulus_GPa": 105, "bulk_modulus_bounds_GPa": [105, 107], "shear_modulus_bounds_GPa": [59.6, 61.7], "universal_anisotropy_index": 0.2, "bulk_over_shear_modulus": 1.75, "young_moduli_along_x_y_z_GPa": [174, 119, 132], "linear_compressibilities_along_x_y_z_per_TPa": [2.31, 3.98, 3.25], "longitudinal_sound_speed_km_per_s": 5.86, "transverse_sound_speed_km_per_s": 3.34, "mean_sound_speed_km_per_s": 3.71, "debye_temperature_K": 460, "minimum_lattice_thermal_conductivity_W_per_m_K": 1.2}, "ground_state": {"method": "r²SCAN", "program": "dft", "energy_above_hull_meV_per_atom": 0, "magnetic_order": "none"}, "run_times": {"this_property": ["r²SCAN relaxation in a fixed cell for the elastic constants, 6 runs (26 atoms, 60 k-points): from 8 s (1 step) to 46 s (4 steps) on 16 vCPUs, summing to 2.3 min.", "r²SCAN relaxation in a fixed cell for the elastic constants, 3 runs (26 atoms, 60 k-points, 4 steps): 3 to 4 s each on one H100 GPU, summing to 11 s.", "Together these used 37 vCPU-minutes and 11 s of an H100."]}}